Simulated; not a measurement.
{"formula": "Hf3Re2Tl", "space_group": "P4/mmm", "property": "Bader charges", "method": {"name": "r²SCAN, with Bader's analysis of the density", "program": "our DFT code", "known_error": "In our tests on over 100 crystals, our DFT code's and VASP's mean charges of an element differed by 0.01 e in the median, and by about 0.3 e at most, in perchlorates, where our DFT code's match a calculation with all the electrons."}, "notes": ["Sites are numbered by element in the order of the structure's list, and are given only where an element's atoms differ by 0.05 e or more.", "A Bader charge is not an oxidation state: in a salt it's usually smaller, and in an alloy it also counts how the atoms share the space.", "Our own script averages the atoms' charges, and gives any maximum of the density on a bond between two like atoms of a non-metal or metalloid to those atoms.", "Electrons between the atoms, as in an electride, count as an atom's unless the density has a maximum there.", "The values leave out spin–orbit coupling."], "values": {"mean_charges_e": {"Hf": 1.45, "Re": -1.68, "Tl": -0.99}, "charges_of_unlike_sites_e": {"Hf1": 1.57, "Hf2": 1.39}, "mean_basin_volumes_Å3": {"Hf": 13.9, "Re": 23.5, "Tl": 25.9}}, "structure": {"cell": {"a": 3.351, "c": 10.196}, "sites": [["Hf", "1a", 0, 0, 0], ["Hf", "2g", 0, 0, 0.3054], ["Re", "2h", 0.5, 0.5, 0.1637], ["Tl", "1d", 0.5, 0.5, 0.5]], "relaxed_in": "r²SCAN", "starting_structure": "a calculated one from the Alexandria database"}, "ground_state": {"method": "r²SCAN", "program": "our DFT code", "energy_above_hull_meV_per_atom": 0, "magnetic_order": "none"}, "run_times": {"this_property": ["Our DFT code, r²SCAN single point with Bader charges (6 atoms, 768 k-points): 14 s on 4 vCPUs (AMD EPYC)."]}}